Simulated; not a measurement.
{"formula": "Ca2SnBi5", "space_group": "Cmmm", "property": "optical response and colour of a metal", "method": {"name": "r²SCAN+rVV10", "program": "dft", "known_error": "In our tests on 21 metals, its reflectance near 633 nm missed the measured one by 4 percentage points in the median, but by 19 to 28 in copper, TiN and AuAl₂, and in an earlier test by 38 in VN."}, "notes": ["The spectrum is that of independent particles, without local fields or spin–orbit coupling. The free electrons' damping isn't calculated, but taken as 0.1 eV. The transitions between bands are smeared by 0.1 eV, and their lifetimes, which would smooth peaks and dips, are left out.", "A reflectance is a flat surface's at normal incidence, and the colour is that of its mirror reflection in daylight. They and ε are means over polarisations. The film is free-standing and has that mean ε, and the sunlight is AM1.5G. The sphere is far smaller than the wavelength, and a value for a range is a mean over photon energy.", "The lowest plasmon is taken as the first energy at which ε₁ rises through zero with an ε₂ under 2, or under 5 if that zero is sharp. The strongest peak of energy loss can lie far higher. Over 8 eV ε₁ often grazes zero, so the plasmon can be many eV wide, and another zero could have counted. Its energy hasn't been tested against measurement."], "structure": {"cell": {"a": 9.89, "b": 9.683, "c": 4.942}, "sites": [["Ca", "4g", 0.245, 0, 0], ["Sn", "2c", 0.5, 0, 0.5], ["Bi", "2d", 0, 0, 0.5], ["Bi", "4f", 0.25, 0.25, 0.5], ["Bi", "4i", 0, 0.2586, 0]], "relaxed_in": "r²SCAN+rVV10", "starting_structure": "a calculated one from the Alexandria database"}, "values": {"unscreened_plasma_energy_of_free_electrons_eV": 6.35, "least_unscreened_plasma_energy_over_polarisations_eV": 6.29, "polarisation_of_plasmon_and_onset": "none, as they are those of the mean ε", "lowest_plasmon_eV": 13.32, "interband_onset_eV": null, "reflectance_percent": {"450 nm": 71, "550 nm": 75, "633 nm": 81, "650 nm": 81}, "permittivity_at_633_nm": {"ε1": -23, "ε2": 15}, "interband_ε2": {"0.5 eV": 106, "0.75 eV": 73, "1 eV": 56, "1.25 eV": 35, "1.5 eV": 30, "2 eV": 14, "3 eV": 8.3, "5 eV": 5.3}, "plasmonic_quality_−ε1/ε2_at_633_nm": 1.5, "colour_CIELAB": {"L*": 90, "a*": 2, "b*": 4, "C*": 5}, "sunlight_absorbed_by_an_opaque_piece_percent": 21, "daylight_through_a_10_nm_film_percent": 24, "width_of_hyperbolic_range_eV": 0.0, "absorption_of_a_small_sphere_in_water_um2_per_um3": {"400 to 700 nm": 14, "700 to 1350 nm": 2.3}, "mean_interband_ε2_from_800_to_2500_nm": 56}, "ground_state": {"method": "r²SCAN+rVV10", "program": "dft", "energy_above_hull_meV_per_atom": 70, "magnetic_order": "none"}, "notes_on_the_results": {"notes": ["The free electrons' plasma energy is 6.35 eV (6.5 along a, 6.3 along b and 6.3 along c). With the transitions between bands, the lowest plasmon lies at 13.32 eV, where the mean ε₁ rises through zero and ε₂, with the free electrons' part, is 0.50.", "Up to 8 eV, the mean ε₂ of the transitions between bands has a local peak of 6.7 at 5.6 eV. It is already over 1 at 0.3 eV, the lowest energy that is looked at, so no onset is given. A clear window, in which it stays under 1 just above the plasmon, is looked for only where the plasmon lies under 5 eV.", "The absorption of a small sphere of it in water has no strong, clear peak between 0.5 and 5 eV, but rises to 101 μm² per μm³ by 5 eV. The sphere's plasmon needs ε₁ near −3.5 and a small ε₂."]}, "run_times": {"this_property": ["r²SCAN+rVV10 single point with independent-particle optics (8 atoms, 250 k-points, 133 bands, k·p interpolation between the k-points): 1.8 min on 4 vCPUs (AMD EPYC)."]}}